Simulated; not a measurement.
{"formula": "Ba2Nb5O9", "space_group": "P4/mmm", "property": "Bader charges", "method": {"name": "r²SCAN, with Bader's analysis of the density", "program": "our DFT code", "known_error": "In our tests on over 100 crystals, our DFT code's and VASP's mean charges of an element differed by 0.01 e in the median, and by about 0.3 e at most, in perchlorates, where our DFT code's match a calculation with all the electrons."}, "notes": ["Sites are numbered by element in the order of the structure's list, and are given only where an element's atoms differ by 0.05 e or more.", "A Bader charge is not an oxidation state: in a salt it's usually smaller, and in an alloy it also counts how the atoms share the space.", "Our own script averages the atoms' charges, and gives any maximum of the density on a bond between two like atoms of a non-metal or metalloid to those atoms.", "Electrons between the atoms, as in an electride, count as an atom's unless the density has a maximum there."], "values": {"mean_charges_e": {"Ba": 1.59, "Nb": 1.75, "O": -1.32}, "charges_of_unlike_sites_e": {"Nb1": 2.61, "Nb2": 1.28, "Nb3": 1.78}, "mean_basin_volumes_Å3": {"Ba": 21.8, "Nb": 12.0, "O": 12.3}}, "structure": {"cell": {"a": 4.179, "c": 12.246}, "sites": [["Ba", "2g", 0, 0, 0.1682], ["Nb", "1c", 0.5, 0.5, 0], ["Nb", "2e", 0, 0.5, 0.5], ["Nb", "2h", 0.5, 0.5, 0.337], ["O", "1b", 0, 0, 0.5], ["O", "2f", 0, 0.5, 0], ["O", "2h", 0.5, 0.5, 0.1607], ["O", "4i", 0, 0.5, 0.3273]], "relaxed_in": "r²SCAN", "starting_structure": "a measured one from the Crystallography Open Database"}, "ground_state": {"method": "r²SCAN", "program": "our DFT code", "energy_above_hull_meV_per_atom": 0, "magnetic_order": "none"}, "run_times": {"this_property": ["Our DFT code, r²SCAN single point with Bader charges (16 atoms, 392 k-points): 35 s on 4 vCPUs (AMD EPYC)."]}}